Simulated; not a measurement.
{"formula": "Mg3(AsO4)2", "space_group": "P2_1/c", "property": "effective masses", "method": {"name": "r²SCAN without spin–orbit coupling or phonons, as the bare bands' conductivity masses, averaged over each edge's carriers at 300 K", "program": "The DFT code and BoltzTraP2 26.3.1", "known_error": "We have no test on bands as narrow as its holes', whose masses depend strongly on the functional, and whose real carriers often hop as small polarons, while in our tests the electrons' masses of 12 semiconductors were 8% off HSE06's."}, "notes": ["A carrier's mass is the harmonic mean over directions.", "The distance to the next band is the least at one k-point, among the states within 0.1 eV of the edge.", "Coordinates of k are in the reciprocal axes of the conventional cell.", "The remaining notes are on the crystal's structure and ground state.", "The gap in r²SCAN is typically 20 to 30% too narrow, by our tests."], "caution": "The crystal's structure or ground state is in some doubt; see the notes after the results.", "values": {"electron_mass_mₑ": 0.47, "electron_masses_by_direction_mₑ": {"at 12° from a": 0.44, "at 12° from the normal to the ab plane": 0.47, "along b": 0.5}, "electron_density_of_states_mass_mₑ": 0.46, "effective_density_of_conduction_states_at_300_K_per_cm3": 7.9e+18, "conduction_bottom_at": "Γ", "distance_to_the_next_conduction_band_eV": 1.75, "hole_mass_mₑ": 8.9, "hole_masses_by_direction_mₑ": {"at 5° from a": 3.8, "at 5° from the normal to the ab plane": 19, "along b": 42}, "hole_density_of_states_mass_mₑ": 20, "effective_density_of_valence_states_at_300_K_per_cm3": 2.2e+21, "valence_top_at": "near k = (0.02, 0.21, 0.37)", "distance_to_the_next_valence_band_eV": 0.0}, "structure": {"cell": {"a": 5.313, "b": 8.326, "c": 9.012, "beta": 120.39}, "sites": [["Mg", "2a", 0, 0, 0], ["Mg", "4e", 0.0028, 0.1428, 0.6033], ["As", "4e", 0.349, 0.6961, 0.3054], ["O", "4e", 0.1727, 0.6244, 0.7413], ["O", "4e", 0.2014, 0.5654, 0.1403], ["O", "4e", 0.2652, 0.6474, 0.4573], ["O", "4e", 0.2899, 0.199, 0.115]], "relaxed_in": "r²SCAN", "starting_structure": "a calculated one from the Materials Project"}, "ground_state": {"method": "r²SCAN", "program": "dft", "energy_above_hull_meV_per_atom": 7, "magnetic_order": "none"}, "notes_on_the_results": {"notes": ["The remaining notes are on the crystal's structure and ground state.", "The crystal lies 7 meV per atom above another structure of this formula, one from the Materials Project in space group I-4."]}, "run_times": {"this_property": ["r²SCAN single point with band energies, 5 runs (26 atoms, 36 k-points): from 13 s (bands at 55 k-points) to 40 s (bands at 294 k-points) on 16 vCPUs (AMD EPYC), summing to 2.5 min.", "r²SCAN single point with band energies (26 atoms, 36 k-points, bands at 1 k-point): 11 s on 4 vCPUs (AMD EPYC).", "BoltzTraP2, band interpolation and Boltzmann transport (26 atoms, 13 bands, 570 irreducible k-points): 8 s on 4 vCPUs (AMD EPYC).", "Together these used 42 vCPU-minutes."]}}